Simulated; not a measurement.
{"formula": "Sc2TaAl9", "space_group": "P4/mmm", "property": "optical response and colour of a metal", "method": {"name": "r²SCAN", "program": "dft", "known_error": "In our tests on 21 metals, its reflectance near 633 nm missed the measured one by 4 percentage points in the median, but by 19 to 28 in copper, TiN and AuAl₂, and in an earlier test by 38 in VN."}, "notes": ["The spectrum is that of independent particles, without local fields or spin–orbit coupling. The free electrons' damping isn't calculated, but taken as 0.1 eV. The transitions between bands are smeared by 0.1 eV, and their lifetimes, which would smooth peaks and dips, are left out.", "A reflectance is a flat surface's at normal incidence, and the colour is that of its mirror reflection in daylight. They and ε are means over polarisations. The film is free-standing and has that mean ε, and the sunlight is AM1.5G. The sphere is far smaller than the wavelength, and a value for a range is a mean over photon energy.", "The lowest plasmon is taken as the first energy at which ε₁ rises through zero with an ε₂ under 2, or under 5 if that zero is sharp. The strongest peak of energy loss can lie far higher. Over 8 eV ε₁ often grazes zero, so the plasmon can be many eV wide, and another zero could have counted. Its energy hasn't been tested against measurement."], "structure": {"cell": {"a": 4.049, "c": 12.123}, "sites": [["Sc", "2g", 0, 0, 0.3302], ["Ta", "1a", 0, 0, 0], ["Al", "1c", 0.5, 0.5, 0], ["Al", "2e", 0, 0.5, 0.5], ["Al", "2h", 0.5, 0.5, 0.3301], ["Al", "4i", 0, 0.5, 0.1615]], "relaxed_in": "r²SCAN", "starting_structure": "a calculated one from the Alexandria database"}, "values": {"unscreened_plasma_energy_of_free_electrons_eV": 5.52, "polarisation_of_plasmon_and_onset": "none, as they are those of the mean ε", "lowest_plasmon_eV": 16.29, "interband_onset_eV": null, "reflectance_percent": {"450 nm": 52, "550 nm": 52, "633 nm": 56, "650 nm": 57}, "permittivity_at_633_nm": {"ε1": -3.2, "ε2": 19}, "interband_ε2": {"0.5 eV": 61, "0.75 eV": 42, "1 eV": 33, "1.25 eV": 27, "1.5 eV": 23, "2 eV": 18, "3 eV": 18, "5 eV": 12}, "plasmonic_quality_−ε1/ε2_at_633_nm": 0.17, "colour_CIELAB": {"L*": 78, "a*": 1, "b*": 1, "C*": 1}, "sunlight_absorbed_by_an_opaque_piece_percent": 37, "daylight_through_a_10_nm_film_percent": 23, "width_of_hyperbolic_range_eV": 0.0, "absorption_of_a_small_sphere_in_water_um2_per_um3": {"400 to 700 nm": 14, "700 to 1350 nm": 5.1}, "mean_interband_ε2_from_800_to_2500_nm": 35}, "ground_state": {"method": "r²SCAN", "program": "dft", "energy_above_hull_meV_per_atom": 57, "magnetic_order": "none"}, "notes_on_the_results": {"notes": ["The mean ε₁ first rises through zero at 2.16 eV, but with an ε₂ of 18 that is too damped to count as a plasmon. The lowest zero that is sharp, or has little loss, is the plasmon at 16.29 eV.", "The mean ε₂ of the transitions between bands is already over 1 at 0.3 eV, the lowest energy that is looked at, so no onset is given. A clear window, in which it stays under 1 just above the plasmon, is looked for only where the plasmon lies under 5 eV.", "At 633 nm, depending on the polarisation, it reflects 58% across c and 53% along c, a contrast of 5 points.", "The absorption of a small sphere of it in water has no strong, clear peak between 0.5 and 5 eV, but rises to 45 μm² per μm³ by 5 eV. The sphere's plasmon needs ε₁ near −3.5 and a small ε₂.", "From 2.69 eV to 2.89 eV, ε₁ is negative for one polarisation and positive for another, and that is the widest of several such stretches. But to count as hyperbolic it has to be larger in size than ε₂ in both, and no such range is 0.05 eV wide. Within that stretch it comes nearest at 2.80 eV, where ε is 1.0 + 19i across c and −2.0 + 17i along c."]}, "run_times": {"this_property": ["r²SCAN single point with independent-particle optics (12 atoms, 288 k-points, 109 bands, k·p interpolation between the k-points): 68 s on 4 vCPUs (AMD EPYC)."]}}